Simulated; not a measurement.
{"formula": "C16H17ClN4OS", "space_group": "P-1", "property": "spin–orbit splittings at the band edges", "method": {"name": "r²SCAN with spin–orbit coupling", "program": "dft", "known_error": "In our tests on 11 semiconductors with no atom heavier than tellurium, r²SCAN's split-off energies were typically 5% under the measured ones (in Carrier and Wei, arXiv:cond-mat/0403409), while its gaps are usually too narrow, and its spin splittings have had only one test against measurement (Sakano et al., arXiv:1205.3005)."}, "notes": ["The bands, and so the gap, were made self-consistent with spin–orbit coupling, with no atom moved.", "The crystal has an inversion, which with time reversal keeps every level twofold, so no band's spins are split.", "Coordinates of k are in the reciprocal axes of the conventional cell.", "The remaining notes are on the crystal's structure and ground state.", "In a crystal of molecules, the gap in r²SCAN+rVV10 was typically 35 to 45% narrower than by G₀W₀ in our tests."], "structure": {"cell": {"a": 5.803, "b": 11.102, "c": 13.603, "alpha": 71.44, "beta": 84.07, "gamma": 84.13}, "sites": [["C", "2i", -0.0084, 0.1329, 0.1937], ["C", "2i", 0.0517, 0.3464, 0.7005], ["C", "2i", 0.0629, 0.3391, 0.8853], ["C", "2i", 0.0721, 0.6088, 0.2117], ["C", "2i", 0.097, 0.4626, 0.2446], ["C", "2i", 0.1447, 0.2911, 0.4177], ["C", "2i", 0.1904, 0.1134, 0.1274], ["C", "2i", 0.2253, 0.399, 0.3419], ["C", "2i", 0.2466, 0.0062, 0.095], ["C", "2i", 0.2363, 0.4159, 0.1615], ["C", "2i", 0.2655, 0.2301, 0.5052], ["C", "2i", 0.3075, 0.2251, 0.1017], ["C", "2i", 0.4014, 0.8914, 0.6793], ["C", "2i", 0.4313, 0.4447, 0.3552], ["C", "2i", 0.4463, 0.6146, 0.5576], ["C", "2i", 0.4697, 0.2779, 0.5164], ["H", "2i", -0.0137, 0.254, 0.4077], ["H", "2i", 0.0751, 0.5736, 0.7426], ["H", "2i", 0.0601, 0.2427, 0.722], ["H", "2i", 0.0353, 0.615, 0.3715], ["H", "2i", 0.0277, 0.6364, 0.0483], ["H", "2i", 0.0883, 0.2355, 0.9071], ["H", "2i", 0.2339, 0.3775, 0.871], ["H", "2i", 0.2304, 0.3742, 0.6849], ["H", "2i", 0.1995, 0.148, 0.5649], ["H", "2i", 0.2453, 0.6448, 0.1934], ["H", "2i", 0.3168, 0.8959, 0.6102], ["H", "2i", 0.2883, 0.5777, 0.5469], ["H", "2i", 0.4365, 0.7922, 0.7248], ["H", "2i", 0.4183, 0.7989, 0.9974], ["H", "2i", 0.459, 0.6493, 0.976], ["H", "2i", 0.4966, 0.528, 0.2967], ["H", "2i", 0.4384, 0.0603, 0.343], ["O", "2i", 0.3999, 0.4692, 0.1074], ["N", "2i", -0.0164, 0.2425, 0.2116], ["N", "2i", 0.1785, 0.3005, 0.1548], ["N", "2i", 0.2862, 0.9145, 0.0708], ["N", "2i", 0.5003, 0.2593, 0.0424], ["S", "2i", 0.221, 0.9738, 0.7574], ["Cl", "2i", 0.3758, 0.7976, 0.3747]], "relaxed_in": "r²SCAN+rVV10", "starting_structure": "a measured one from the Crystallography Open Database"}, "values": {"r²SCAN_gap_without_the_coupling_eV": 3.09, "r²SCAN_gap_with_the_coupling_eV": 3.09, "valence_top_at": "zone-boundary point k = (0, 0.5, 0)", "conduction_bottom_at": "zone-boundary point k = (0.5, 0.5, 0)", "valence_spin_splitting_meV": 0, "valence_spin_splitting_coefficient_α_eV_Å": 0, "conduction_spin_splitting_meV": 0, "conduction_spin_splitting_coefficient_α_eV_Å": 0}, "ground_state": {"method": "r²SCAN+rVV10", "program": "dft", "energy_above_hull_meV_per_atom": 247, "magnetic_order": "none"}, "notes_on_the_results": {"notes": ["Without the coupling, neither edge is a threefold level that lies clear of the other bands, so no split-off energy is given.", "The remaining notes are on the crystal's structure and ground state.", "Its volume ends 7% smaller than in the measured structure from which it began. The calculation leaves out thermal and zero-point expansion."]}, "run_times": {"this_property": ["r²SCAN single point, 2 runs (80 atoms): 6 s (12 k-points) and 51 s (60 k-points) on 16 vCPUs.", "r²SCAN single point with band energies, 2 runs (80 atoms, 12 k-points): 42 s (bands at 62 k-points) and 48 s (bands at 45 k-points) on 16 vCPUs.", "r²SCAN+SOC single point with band energies (80 atoms, 12 k-points, with a search for the band edges over many further k-points): 36 s on 16 vCPUs (AMD EPYC).", "Together these used 49 vCPU-minutes."]}}